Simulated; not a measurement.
{"formula": "Rb3Au7", "space_group": "Cmmm", "property": "surface energy and work function", "of": {"face": "(0 1 0)", "termination": "half a plane of Au, with Rb at 1.17 Å beneath it as cut"}, "method": {"name": "r²SCAN on a slab", "program": "dft", "known_error": "In our r²SCAN tests, work functions were 0.2 eV too low on average and up to 0.7 (37 faces of 16 crystals), and five elements' mean surface energies within 21% of measurement; compounds' are untested."}, "notes": ["The surface stress is rough: in our test on one face of a metal, it went from 0.8 to 1.9 N/m with the mesh and the thickness.", "The cut leaves half of one plane on each side, and a face that ends in a whole plane can have very different values.", "The cut breaks 24.4 Rb–Au (3.64 to 4.08 Å), 9.8 Au–Au (2.77 Å) and 4.9 Rb–Rb (3.65 Å) bonds per nm², for the two new faces together.", "The slab is bare and stoichiometric. A learned potential (PET-OMat) chose its cut and starting positions, from which r²SCAN relaxed it. A reconstruction may have been missed, and no other thickness was tried.", "The values leave out spin–orbit coupling."], "structure": {"cell": {"a": 5.613, "b": 13.428, "c": 7.308}, "sites": [["Rb", "2a", 0, 0, 0], ["Rb", "4j", 0, 0.1631, 0.5], ["Au", "2c", 0.5, 0, 0.5], ["Au", "4e", 0.25, 0.25, 0], ["Au", "8n", 0, 0.3919, 0.1966]], "relaxed_in": "r²SCAN", "starting_structure": "a measured one from the Crystallography Open Database", "slab": {"atoms": 40, "thickness_A": 13.4, "surface_cell": {"a": 5.61, "b": 14.62, "gamma": 90.0}}}, "values": {"surface_energy_J_per_m2": 0.48, "work_function_eV": 3.42, "tensile_surface_stress_averaged_over_directions_N_per_m": 0.7, "outer_atoms_move_out_from_slab_middle_A": {"Au": -0.1}}, "ground_state": {"method": "r²SCAN", "program": "dft", "energy_above_hull_meV_per_atom": 0, "magnetic_order": "none"}, "notes_on_the_results": {"notes": ["Another cut of this face gives 0.51 J/m², as the mean of its two sides."]}, "run_times": {"this_property": ["The learned potential PET-OMat, first guess at the structure, which DFT may not use (10 atoms): 7 s on 4 vCPUs (Intel Xeon).", "The learned potential PET-OMat, screening and relaxations of candidate slabs, 3 runs (at most 112 atoms): from 73 s (1 face) to 6.6 min (12 faces) on 16 vCPUs (AMD EPYC), summing to 9.4 min.", "r²SCAN relaxation in a fixed cell, 5 runs (cell with vacuum): from 30 s (20 atoms, 35 k-points, 4 steps) to 2.3 min (60 atoms, 15 k-points, 4 steps) on 16 vCPUs, summing to 5.9 min.", "r²SCAN single point, 10 runs: from 22 s (10 atoms, 800 k-points) to 1.8 min (60 atoms, 32 k-points, cell with vacuum) on 16 vCPUs (AMD EPYC), summing to 10 min.", "Together these used 6.8 vCPU-hours.", "These runs were for 5 cuts of its faces together."]}}